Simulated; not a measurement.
{"formula": "SrCaCu2O4", "space_group": "Amm2", "property": "effective masses", "method": {"name": "r²SCAN without spin–orbit coupling or phonons, as the bare bands' conductivity masses, averaged over each edge's carriers at 300 K", "program": "The DFT code and BoltzTraP2 26.3.1"}, "notes": ["A carrier's mass is the harmonic mean over directions.", "The distance to the next band is the least at one k-point, among the states within 0.1 eV of the edge.", "The masses are averaged over magnetic domains.", "The moments are held in their order, which a real crystal may have lost at 300 K. Another order, even of nearly the same energy, can halve or double a heavy mass.", "Values are capped at 50 mₑ. A heavier mass is only rough, and the interpolation's noise can make it far too light.", "The remaining notes are on the crystal's structure and ground state.", "r²SCAN can choose the wrong magnetic order, or give one to a crystal that really has none."], "caution": "Some of these results are doubtful; see the notes after them.", "values": {"electron_mass_mₑ": 3.1, "electron_masses_by_direction_mₑ": {"along a": 1.1, "along c": 38, "along b": "over 50"}, "electron_density_of_states_mass_mₑ": 11, "effective_density_of_conduction_states_at_300_K_per_cm3": 8.9e+20, "distance_to_the_next_conduction_band_of_its_spin_eV": 0.29, "hole_mass_mₑ": 0.9, "hole_masses_by_direction_mₑ": {"along a": 0.32, "along c": 4.8, "along b": "over 50"}, "hole_density_of_states_mass_mₑ": 4.0, "effective_density_of_valence_states_at_300_K_per_cm3": 2e+20, "distance_to_the_next_valence_band_of_its_spin_eV": 0.34}, "structure": {"cell": {"a": 3.871, "b": 3.452, "c": 16.032}, "sites": [["Sr", "2a", 0, 0, 0], ["Ca", "2b", 0.5, 0, 0.3395], ["Cu", "2a", 0, 0, 0.7334], ["Cu", "2b", 0.5, 0, 0.6093], ["O", "2a", 0, 0, 0.6156], ["O", "2a", 0, 0, 0.8502], ["O", "2b", 0.5, 0, 0.4881], ["O", "2b", 0.5, 0, 0.7297]], "relaxed_in": "r²SCAN", "starting_structure": "a calculated one from the Materials Project"}, "ground_state": {"method": "r²SCAN", "program": "dft", "energy_above_hull_meV_per_atom": 26, "magnetic_order": "antiferromagnetic"}, "notes_on_the_results": {"notes": ["Electrons: 1.06 mₑ along a, 38.5 along c and 290 along b, with a harmonic mean of 3.08. Their density-of-states mass, with all bands and valleys, is 10.8 mₑ. At the edge's own wavevector, the next band of its spin lies 0.34 eV higher. Among the states within 0.1 eV of the edge, that vertical distance falls to about 0.29 eV.", "Holes: 0.32 mₑ along a, 4.81 along c and 54 along b, with a harmonic mean of 0.90. Their density-of-states mass, with all bands and valleys, is 3.98 mₑ. At the edge's own wavevector, the next band of its spin lies 0.45 eV lower. Among the states within 0.1 eV of the edge, that vertical distance falls to about 0.34 eV.", "The gap of these bands, 1.03 eV, is well under HSE06's, 3.29, but HSE06 can overstate the gaps of such compounds, so either may be the nearer.", "The magnetic cell is twice as large as the crystal's primitive cell. That folds the bands, so the next band can be the same one, brought from another wavevector.", "The remaining notes are on the crystal's structure and ground state.", "Without a U, the gap in r²SCAN of a compound with moments on an open d shell can be several times too narrow."], "on_the_method": {"known_error": "We have no test on magnets or on bands as narrow as its electrons', whose masses depend strongly on the functional, and whose real carriers often hop as small polarons."}}, "run_times": {"this_property": ["r²SCAN single point with band energies, 6 runs (16 atoms, 192 k-points, spin-polarised): from 18 s (bands at 1 k-point) to 3.7 min (bands at 320 k-points) on 16 vCPUs, summing to 8.6 min.", "BoltzTraP2, band interpolation and Boltzmann transport (16 atoms, 8 bands, 670 irreducible k-points): 17 s on 4 vCPUs (AMD EPYC).", "Together these used 2.3 vCPU-hours."]}}